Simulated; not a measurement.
{"formula": "Ba3MgSb2O9", "space_group": "P6_3/mmc", "property": "surface energy and band edges", "of": {"face": "(1 0 -1 1)", "terminations": ["BaO, with Mg at 0.37 Å and Ba2O5 at 1.60 Å beneath it as cut", "BaO, with Ba2O5 at 1.60 Å beneath it as cut"]}, "method": {"name": "r²SCAN on a slab", "program": "dft"}, "notes": ["The cut isn't flat, but goes round some atoms.", "The cut breaks 29.0 Ba–O (2.93 to 3.00 Å) and 5.6 Mg–O (2.10 Å) bonds per nm², for the two new faces together.", "The slab's two sides differ, so its energy and stress are their means, and any pair of numbers is in the order of the terminations.", "The slab is bare and stoichiometric. A learned potential (PET-OMat) chose its cut.", "The values leave out spin–orbit coupling.", "The remaining notes are on the crystal's structure and ground state.", "The gap in r²SCAN is typically 20 to 30% too narrow, by our tests."], "caution": "Some of these results are doubtful; see the notes after them.", "values": {"mean_surface_energy_J_per_m2": null, "ionisation_energy_eV": null, "electron_affinity_eV": null}, "structure": {"cell": {"a": 5.859, "c": 14.459}, "sites": [["Ba", "2b", 0, 0, 0.25], ["Ba", "4f", "1/3", "2/3", 0.0891], ["Mg", "2a", 0, 0, 0], ["Sb", "4f", "1/3", "2/3", 0.6512], ["O", "6h", 0.5185, 0.037, 0.25], ["O", "12k", 0.1692, 0.3384, 0.5837]], "relaxed_in": "r²SCAN", "starting_structure": "a measured one from the Crystallography Open Database", "slab": {"atoms": 150, "thickness_A": 23.9, "surface_cell": {"a": 5.86, "b": 15.6, "gamma": 79.2}}}, "ground_state": {"method": "r²SCAN", "program": "dft", "energy_above_hull_meV_per_atom": 0, "magnetic_order": "none"}, "notes_on_the_results": {"notes": ["As cut, the slab has an electric field inside, from a polar cut or from charge that passes between its sides, and it wasn't relaxed. Another termination of this face needn't have one. Such a field tilts a slab's levels, and makes its energy depend on its thickness. So its figures are unreliable, and none is given as a value."], "on_the_method": {"known_error": "None applies, since it gives no value."}}, "run_times": {"this_property": ["The learned potential PET-OMat, first guess at the structure, which DFT may not use (30 atoms): 9 s on 4 vCPUs (AMD EPYC).", "The learned potential PET-OMat, screening and relaxations of candidate slabs, 6 runs: from 85 s (at most 128 atoms, 1 face) to 5.5 min (at most 128 atoms, 9 faces) on 16 vCPUs, summing to 20 min.", "r²SCAN relaxation in a fixed cell, 8 runs (cell with vacuum): from 33 s (60 atoms, 6 k-points, 7 steps) to 2.0 min (120 atoms, 6 k-points, 6 steps) on 16 vCPUs (AMD EPYC), summing to 9.4 min.", "r²SCAN single point, 18 runs: from 16 s (90 atoms, 3 k-points, cell with vacuum) to 14 min (150 atoms, 40 k-points, cell with vacuum) on 16 vCPUs, summing to 45 min.", "r²SCAN single point, 3 runs (30 atoms): from 30 s (40 k-points) to 39 s (48 k-points) on 4 vCPUs (AMD EPYC), summing to 1.7 min.", "r²SCAN single point with band energies, 4 runs (8 k-points, bands at 18 k-points, cell with vacuum): from 2.4 min (120 atoms) to 4.4 min (150 atoms) on 16 vCPUs (AMD EPYC), summing to 14 min.", "r²SCAN single point with band energies (30 atoms, 32 k-points, bands at 1 k-point): 17 s on 4 vCPUs (AMD EPYC).", "HSE06 single point with band energies (30 atoms, 32 k-points, bands at 1 k-point): 40 s on 16 vCPUs (AMD EPYC).", "HSE06 single point, 4 runs (cell with vacuum): from 94 s (60 atoms, 6 k-points) to 3.0 min (90 atoms, 3 k-points) on 16 vCPUs (AMD EPYC), summing to 9.0 min.", "Together these used 26 vCPU-hours.", "These runs were for 6 cuts of its faces together."]}}